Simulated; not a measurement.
{"formula": "PtO2", "space_group": "R-3m", "property": "band gap", "method": {"name": "HSE06, without phonons or spin–orbit coupling, but for the values that name the coupling", "program": "dft", "known_error": "We have no test on such crystals, and in our tests on nine compounds of Pd, Pt or Ir without moments, none an oxide, fluoride or chloride, HSE06 missed the measured gap by 0.3 eV on average, either way."}, "notes": ["If this gap lies between the filled and the empty d levels of Pt, excitations within that shell can absorb light far below it.", "HSE06's band edges were sought on its k-mesh, at points where the ground state's bands lie at or near their edges, and where its own levels pointed to a narrower gap. So a place that symmetry doesn't fix is usually taken from those bands, and is only rough.", "The change that spin–orbit coupling makes to the gap is from HSE06 made self-consistent with it.", "Coordinates of k are in the reciprocal axes of the conventional cell."], "structure": {"cell": {"a": 3.116, "c": 12.64}, "sites": [["Pt", "3a", 0, 0, 0], ["O", "6c", 0, 0, 0.2592]], "relaxed_in": "r²SCAN+rVV10", "starting_structure": "a calculated one from the Alexandria database"}, "values": {"band_gap_eV": 2.98, "gap_type": "indirect", "valence_top_at": "near k = (0.08, 0.03, 0.02)", "conduction_bottom_at": "near k = (0.33, 0, 0.99)", "least_direct_gap_eV": 3.62, "least_direct_gap_at": "near k = (0.26, 0, 0.83)", "band_gap_with_spin_orbit_eV": 3.03, "least_direct_gap_with_spin_orbit_eV": 3.62}, "measured": ["Measured on PtO2 (P-3m1): band gap 1.8 eV (nanostructure, quoted from Jin et al.).", "Measured on PtO2 (P-3m1): band gap 1.3 eV (film, optical)."], "ground_state": {"method": "r²SCAN+rVV10", "program": "dft", "energy_above_hull_meV_per_atom": 78, "band_gap_eV": 1.59, "band_gap_with_spin_orbit_eV": 1.63, "magnetic_order": "none"}, "notes_on_the_results": {"notes": ["The remaining notes are on the crystal's structure and ground state.", "The crystal's relaxation began in space group P-1 with 3 atoms in the primitive cell, and ended within 0.03 Å of the higher symmetry of space group R-3m.", "The crystal lies 78 meV per atom above another structure of this formula, a measured one (COD 1530633) in space group Pnnm."]}, "run_times": {"this_property": ["HSE06 single point with band energies, 2 runs (3 atoms): 5 s (98 k-points, bands at 4 k-points) and 8 s (256 k-points, bands at 7 k-points) on 16 vCPUs (AMD EPYC).", "HSE06+SOC single point with band energies (3 atoms, 98 k-points, bands at 4 k-points): 19 s on 16 vCPUs (Intel Xeon).", "Together these used 8.5 vCPU-minutes."]}}